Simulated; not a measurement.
{"formula": "Li6ZnO4", "space_group": "P4_2/nmc", "property": "band gap under pressure", "method": {"name": "r²SCAN, from cells of slightly less and more volume with the shape and atoms relaxed, at 0 K", "program": "dft", "known_error": "In our tests of r²SCAN on nine mostly stiff crystals without moments, the gap's dE/d ln V was on average 1.0 eV from the measured one and its dE/dP 7 meV per GPa, though a soft crystal's error per GPa can be many times that."}, "notes": ["The remaining notes are on the crystal's structure and ground state.", "The gap in r²SCAN is typically 20 to 30% too narrow, by our tests."], "values": {"gap_slope_with_pressure_meV_per_GPa": 52.5, "gap_slope_with_log_volume_eV": -4.99, "least_direct_gap_slope_with_log_volume_eV": -4.99, "hydrostatic_bulk_modulus_GPa": 95.0}, "structure": {"origin_choice": 2, "cell": {"a": 6.486, "c": 4.621}, "sites": [["Li", "4d", 0.25, 0.25, 0.2063], ["Li", "8f", 0.532, 0.468, 0.25], ["Zn", "2a", 0.75, 0.25, 0.75], ["O", "8g", 0.25, 0.0134, 0.4669]], "relaxed_in": "r²SCAN", "starting_structure": "a calculated one from the Materials Project"}, "ground_state": {"method": "r²SCAN", "program": "dft", "energy_above_hull_meV_per_atom": 0, "band_gap_eV": 4.34, "magnetic_order": "none"}, "notes_on_the_results": {"notes": ["With 2% less and more volume (steps of 0.02 in ln V), and the shape and atoms relaxed, the pressure changes by +1.97 and −1.82 GPa, which is a bulk modulus of 95.0 GPa. Each 1% of volume changes a by 0.33% and c by 0.35%.", "The r²SCAN gap changes by +101 meV when squeezed and by −99 meV when stretched, so dE/d ln V is −4.99 eV and dE/dP is 52.5 meV per GPa.", "The gap stays direct, so the least direct gap has nearly the same slope."]}, "run_times": {"this_property": ["r²SCAN relaxation in a fixed cell, 5 runs (22 atoms, 200 k-points): from 6 s (2 steps) to 12 s (4 steps) on 16 vCPUs, summing to 39 s.", "r²SCAN single point with band energies, 3 runs (22 atoms, 48 k-points, bands at 58 k-points): 5 to 7 s each on 16 vCPUs (AMD EPYC), summing to 18 s.", "Together these used 15 vCPU-minutes."]}}